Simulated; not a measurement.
{"series": "The resistivity of foreign atoms between the sites of ScSi", "what_changes": "the foreign element", "about": "These values are gathered from the members' own records, and the series may have further members that aren't given here. A pair of members is compared in the methods that have both. The methods disagree on it if two put it in opposite orders, each by more than any stated margin, and it's otherwise too close to tell if one is within that margin. Signs are counted likewise. A percentage is null where the mean size is within the margin. Agreement between methods doesn't show that they're right.", "quantities": [{"quantity": "the added resistivity in the dilute limit, in µΩ·cm per at.%, as a mean over directions", "methods_and_checks": ["The cold residual resistivity of a lone relaxed defect, by plane-wave PAW DFT, with no spin–orbit coupling. This method passed its lab check on elemental metals. The main method differed from the measured residual resistivities of 67 solutes and vacancies, in 12 elemental metals, by 30% on average, where our limit for passing is 35%. The 6 vacancies were off by a factor of 1.6 on average (5 too high), and the 12 solutes in cobalt by a factor of 1.6 on average (11 too low). The worst was a magnetic solute, too low by a factor of 4.9 in r²SCAN, but within a quarter in three other functionals. The main method differed from 6 less certain values, among them Ru's only two, by a factor of 2.3 on average. We found no measurement for Rh, Ir or a compound."], "members": [{"member": "C", "r²SCAN": 36.9, "PBEsol": 35.5, "RPBE": 36.9, "LAK": 35.7}, {"member": "N", "r²SCAN": 32.1, "PBEsol": 30.9, "RPBE": 32.1, "LAK": 31.2}, {"member": "O", "r²SCAN": 27.9, "PBEsol": 26.2, "RPBE": 27.7, "LAK": 27.3}, {"member": "Cl", "r²SCAN": 33.2, "PBEsol": 32.5, "RPBE": 33.2, "LAK": 31.7}], "agreement": {"margin": 0.1, "all methods": {"on_each_member's_sign": {"agree": 4, "disagree": 0}, "on_each_pair's_order": {"agree": 6, "disagree": 0}}, "PBEsol against r²SCAN": {"on_each_member's_sign": {"agree": 4, "disagree": 0}, "on_each_pair's_order": {"agree": 6, "disagree": 0}, "mean_difference": -1.25, "mean_absolute_difference_as_percent_of_the_mean_size": 3.8, "mean_absolute_difference_in_changes_between_members_as_percent_of_their_mean_size": 11.4}, "RPBE against r²SCAN": {"on_each_member's_sign": {"agree": 4, "disagree": 0}, "on_each_pair's_order": {"agree": 6, "disagree": 0}, "mean_difference": -0.05, "mean_absolute_difference_as_percent_of_the_mean_size": 0.2, "mean_absolute_difference_in_changes_between_members_as_percent_of_their_mean_size": 2.1}, "LAK against r²SCAN": {"on_each_member's_sign": {"agree": 4, "disagree": 0}, "on_each_pair's_order": {"agree": 6, "disagree": 0}, "mean_difference": -1.05, "mean_absolute_difference_as_percent_of_the_mean_size": 3.2, "mean_absolute_difference_in_changes_between_members_as_percent_of_their_mean_size": 10.7}}}]}